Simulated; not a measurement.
{"formula": "Na3Pb2USe6", "space_group": "C2/m", "property": "magnetic ground state among collinear orders", "method": {"name": "r²SCAN+rVV10", "program": "dft", "known_error": "On compounds of Ce, Yb and the actinides in our tests, it told rightly whether a magnet has a net moment or is an antiferromagnet in 29 of 41, and gave moments to 30 of 43 that have no magnetic order. Its competing phases and elements may have used any of our builds. Put on one zero, their energies agreed within 0.13 meV per atom in nine of ten, but about one magnetic run in fifty ended in another state."}, "notes": ["The moments are spins alone, and a site's is that within a sphere whose radius is about 0.4 of its atom's shortest bond.", "A label such as Se1 counts that element's sites, in the structure's order.", "The values with spin–orbit coupling rest on a further run, with no atom moved and the spins started along c. All the others leave it out. A small change in an actinide's spin doesn't show that the coupling matters little.", "A partly filled 5f shell has several states in r²SCAN, and a calculation can end in one that is up to 0.1 eV per atom above the lowest, with another gap and another ranking of the magnetic orders.", "The moments on uranium are the spins alone, without the orbital moment, which opposes the spin and is usually as large or larger. The real moments on uranium, and their order, may be quite different, or they may vanish.", "r²SCAN puts the filled 5f levels of uranium too high and the empty ones too low, so the real gap may be much wider than r²SCAN's.", "With spin–orbit coupling a gap in r²SCAN+rVV10 is usually too narrow, so it needn't be nearer the real one than the gap without."], "caution": "Some of these results are doubtful; see the notes after them.", "structure": {"cell": {"a": 7.407, "b": 12.827, "c": 7.199, "beta": 110.28}, "sites": [["Na", "2a", 0, 0, 0], ["Na", "4g", 0, 0.3258, 0], ["Pb", "4h", 0, 0.1654, 0.5], ["U", "2d", 0, 0.5, 0.5], ["Se", "4i", 0.2753, 0, 0.7365], ["Se", "8j", 0.233, 0.3469, 0.7397]], "relaxed_in": "r²SCAN+rVV10", "starting_structure": "a calculated one from the Alexandria database"}, "values": {"magnetic_order": "antiferromagnetic", "kind_of_order_is_decided_in_this_method": true, "net_moment_μB_per_formula_unit": 0.0, "site_moments_μB": {"U": [1.35, -1.35], "Se1": [0.06, -0.06], "Se2": [0.05, -0.05]}, "with_spin_orbit": {"sizes_of_spin_moments_μB": {"U": 1.22}}, "without_it_on_the_same_k_points": {"sizes_of_spin_moments_μB": {"U": 1.35}}, "list_of_orders": [{"order": "the ground state's order (spins opposed in all of the U–U pairs at 7.20 Å and 2/3 at 7.41 Å)", "energy_meV_per_magnetic_atom": -1.7}, {"order": "spins opposed in all of the U–U pairs at 7.20 Å and none at 7.41 Å", "energy_meV_per_magnetic_atom": -1.6}, {"order": "spins opposed in none of the U–U pairs at 7.20 Å and 2/3 at 7.41 Å", "energy_meV_per_magnetic_atom": -1.4}, {"order": "parallel spins", "energy_meV_per_magnetic_atom": 0}]}, "ground_state": {"method": "r²SCAN+rVV10", "program": "dft", "energy_above_hull_meV_per_atom": 0}, "notes_on_the_results": {"notes": ["By their coarse meshes of k-points, the list's energies can be several meV off.", "Spins are opposed in all of the U–U pairs at 7.20 Å and in 2/3 at 7.41 Å. With its spins parallel, the net moment is 1.00 μB per formula unit, which counts the spin outside the spheres too. The spins lie 7.2 Å or more apart and hardly couple, so they would be paramagnetic at all but the lowest temperatures.", "This is the lowest state found from seven collinear starts. The list's distances and energies, per U, are from rougher runs with fewer k-points, on the structure relaxed from parallel spins. With the full k-points, and relaxed only where that promised a gain, this state lies 1.7 meV per U below parallel spins. Relaxing this order promised next to no gain, so its structure is the one to which the parallel start relaxed. The list leaves out the state without moments, which lies at +690.", "The ground state's band edges weren't searched for again with spin–orbit coupling, so its gap with that may be too wide."]}}